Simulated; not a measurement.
{"material": "amorphous SiO₂/largely crystalline HfO₂ with an oxide layer of Mo, at 10.9×10¹⁴ cations/cm²", "family": "thinner and thicker dipole layers between amorphous silica and largely crystalline hafnia", "design": {"dopant": "Mo", "codopant": null, "share": 50, "cations": 12}, "added_cations_1e14_per_cm2": {"Mo": 10.88}, "method": "Learned potentials made this structure. NEP89 quenched the two films, and PET-MAD relaxed them, and then, with every mass set to 25 u, melted the middle of the stack at 5000 K, held it at 3200 K for 4.5 ps, cooled it to 1400 K in 9 ps and then to 100 K, and relaxed it. r²SCAN at 500 eV (PAW, Γ point, dipole correction) then relaxed it for up to 12 steps, towards 0.12 eV/Å. Atoms tagged 0 stayed where the potentials put them, and those tagged 2 moved as one body. The undoped stacks' and crystalline oxides' values were calculated beforehand in the DFT code, with the same PAW files. A threshold shift is the vacuum step of a blank, which is the same stack with a layer of HfO₂, less this stack's. The blank's layer has as many cations as this one. What HSE06 adds to the blank is taken from a blank with eight. No cell was tested for whether bonds still join the silica to the hafnia.", "check_against_measurements": "At this dose the method failed its check. With La, Al and Y, mean shifts from the blank were 0.37 V off, where predicting no shift gives 0.29, though the three came out in the measured order. From the stack with no layer, which wasn't the check's zero, they were 0.20 V off. The measured values were interpolated or scaled from other doses, and the other elements and quantities are unchecked at this one. No measured shift was compared for Mo.", "limits": "There is no silicon channel, gate metal or fixed charge, and the layer was put at the interface by hand. The potentials have no explicit long-range electrostatics. PET-MAD's energies favour large dipoles more than r²SCAN's do, so it probably exaggerates differences between layers. The slab's free faces can set its gap. The melt's height is fixed by an assumed volume for each oxide, which the added thickness mostly repeats.", "note": "This is one small glass. Its step scatters from glass to glass by 0.6 to 1.2 V, depending on the layer, so only the mean of many is a prediction. A state's shares are as the DFT code divides it among the atoms, and another division would give other shares.", "zero_of_the_shifts": "The blank only adds HfO₂ to HfO₂, which should shift nothing, yet its vacuum step lies 0.41 ± 0.05 V from that of the stack with no layer, for an unknown cause. So the zero of these shifts is unsure by about that much, and those from the blank were mostly more negative than the measured ones.", "threshold_shift_of_all_cells_V": {"mean": -0.455, "standard_error": 0.092, "cells": 126, "mean_from_the_stack_with_no_layer": -0.041}, "r2SCAN": {"vacuum_step_hafnia_less_silica_eV": -0.849, "slab_gap_eV": 2.158, "highest_filled_state_shares": {"Si": 0.0, "O": 0.95, "Hf": 0.05, "Mo": 0.0}, "lowest_empty_state_shares": {"Si": 0.0, "O": 0.38, "Hf": 0.01, "Mo": 0.61}, "threshold_shift_V": -0.667, "largest_force_left_eV_per_angstrom": 0.298, "dopants": {"Mo": {"effective_coordination_number": 4.1, "oxygen_bond_angstrom": 1.796, "share_of_its_oxygens_on_Si": 0.14, "share_of_its_oxygens_on_Hf": 0.3}}, "Si_O_Si_bridges": 45, "oxygens_on_one_Si": 6, "O_O_bonds": 0}, "structure_from_the_learned_potentials": {"cell_angstrom": [10.5, 10.5, 33.0], "elements": "Si Si O O O Si O Si Si O O Si O O Si O O O O O O Si O O Si Si Si Si O O O Si O O O O Si O Si O O O O O Si O O O Si O O Si O Si O O Si O O O Si O Si O O O O O Si O Si O Hf O Hf O O O O O O O O O Hf Hf Hf Hf O O O O O O O Hf Hf Hf O O O O O Hf Hf O O O O Hf O Hf O O O Hf O Hf Hf O Hf O O Hf O O O O Hf Hf Hf O Hf O O O O O Hf O Hf O O O O O Mo O Mo O Mo Mo O Mo O Mo O O Mo Mo Mo O O O Mo Mo O O O O O O O O O O O O O Mo O O O O O O O O O O O O", "tags": "110100111011100001001011010000100110001000000011011111000101111100111011111111111121212121222112112221222221222212122122121212212121112121111222111111111111111111111111111111111111111111111111", "positions_angstrom": [[1.352, 4.929, 11.445], [5.704, 7.513, 9.567], [6.332, 1.3, 5.264], [4.505, 4.803, 12.388], [5.314, 8.679, 8.472], [4.929, 1.329, 6.118], [4.333, 2.008, 11.971], [7.554, 3.448, 10.461], [2.524, 8.647, 12.711], [9.841, 3.925, 6.991], [5.953, 3.616, 10.652], [8.813, 0.987, 11.426], [0.996, 3.359, 11.521], [1.359, 10.039, 5.511], [8.41, 9.022, 7.458], [3.289, 8.158, 5.691], [5.456, 6.79, 6.488], [8.277, 4.148, 11.752], [3.045, 9.826, 7.704], [9.927, 9.384, 7.029], [4.466, 6.604, 10.062], [8.284, 3.799, 7.453], [2.324, 1.428, 10.364], [1.14, 8.184, 11.985], [10.483, 0.13, 6.156], [10.284, 7.273, 12.1], [7.74, 1.018, 6.039], [6.879, 6.454, 7.182], [4.402, 2.863, 6.198], [0.426, 1.409, 7.026], [10.315, 1.068, 10.828], [3.821, 6.833, 6.47], [3.861, 0.31, 5.428], [9.781, 7.254, 13.659], [7.959, 8.594, 17.987], [8.003, 7.577, 6.853], [0.567, 2.962, 7.418], [3.082, 6.84, 7.949], [0.909, 2.184, 10.41], [7.867, 2.301, 7.025], [8.279, 9.181, 9.05], [9.19, 0.723, 5.285], [6.716, 6.516, 8.801], [3.444, 5.372, 5.844], [4.472, 10.071, 8.477], [1.948, 3.514, 6.843], [8.882, 3.47, 14.377], [4.426, 0.045, 10.025], [2.856, 9.693, 6.074], [0.016, 5.802, 11.483], [7.853, 1.865, 10.492], [3.41, 5.779, 9.144], [6.523, 8.16, 10.789], [7.787, 4.108, 13.316], [8.104, 3.951, 9.045], [0.556, 2.949, 9.036], [3.469, 4.04, 6.793], [3.63, 7.456, 12.628], [7.447, 10.14, 6.82], [8.475, 5.358, 16.465], [5.231, 3.381, 12.1], [3.066, 10.089, 12.176], [3.572, 5.893, 13.128], [2.089, 5.354, 12.805], [3.98, 4.497, 8.298], [5.157, 0.792, 7.652], [2.213, 5.301, 10.107], [8.152, 10.046, 11.515], [3.564, 0.788, 11.178], [7.414, 4.981, 6.757], [8.019, 8.762, 10.59], [9.139, 7.76, 11.099], [7.552, 6.501, 23.625], [3.677, 10.055, 23.039], [7.703, 1.421, 23.587], [0.794, 9.889, 16.67], [9.386, 7.927, 24.034], [8.538, 1.102, 15.858], [9.307, 5.439, 23.752], [3.0, 0.706, 15.387], [5.815, 5.386, 23.855], [7.511, 7.961, 22.167], [2.372, 9.591, 27.727], [5.816, 7.908, 24.086], [2.37, 2.907, 26.202], [2.403, 3.795, 22.357], [5.869, 8.156, 26.207], [7.246, 2.312, 19.709], [4.12, 6.753, 25.721], [3.26, 1.368, 18.095], [9.371, 9.588, 27.732], [7.62, 9.275, 25.914], [2.369, 1.531, 27.674], [2.354, 7.871, 23.984], [2.967, 0.288, 20.746], [4.122, 0.242, 27.299], [2.371, 8.876, 22.078], [9.248, 3.985, 22.24], [2.37, 6.782, 27.677], [0.62, 9.275, 25.911], [0.623, 6.754, 25.72], [0.615, 4.809, 22.173], [0.62, 4.025, 25.909], [5.87, 2.908, 26.202], [7.621, 0.241, 27.3], [2.368, 4.34, 27.728], [7.618, 6.755, 25.721], [2.369, 5.289, 23.898], [4.119, 1.504, 25.718], [7.621, 5.491, 27.3], [0.623, 1.503, 25.716], [9.37, 2.907, 26.201], [9.113, 2.841, 23.92], [5.872, 4.336, 27.731], [7.054, 0.742, 18.279], [4.12, 5.491, 27.302], [7.622, 1.503, 25.717], [5.693, 9.016, 22.372], [0.621, 5.491, 27.299], [9.371, 6.778, 27.674], [9.404, 8.776, 22.193], [4.121, 4.025, 25.914], [0.654, 7.624, 22.094], [9.37, 8.157, 26.206], [8.778, 0.917, 20.144], [4.123, 9.278, 25.91], [9.37, 1.527, 27.67], [7.278, 3.371, 17.94], [2.371, 8.158, 26.204], [4.224, 1.348, 23.65], [0.621, 0.242, 27.298], [8.772, 1.49, 12.945], [4.047, 6.441, 23.636], [9.656, 6.028, 18.803], [5.87, 9.585, 27.736], [7.527, 5.108, 22.067], [9.371, 4.338, 27.729], [2.554, 2.571, 23.946], [5.8, 3.969, 22.34], [0.62, 10.051, 21.634], [0.643, 6.354, 23.649], [5.871, 1.525, 27.669], [7.621, 4.025, 25.912], [5.868, 6.776, 27.677], [9.423, 8.487, 20.066], [0.26, 2.424, 21.695], [9.503, 1.735, 14.653], [5.891, 2.694, 24.05], [9.674, 7.737, 18.449], [7.091, 6.107, 18.672], [6.561, 9.589, 18.618], [1.301, 10.337, 15.147], [6.167, 9.396, 20.378], [5.598, 5.28, 18.816], [1.746, 5.75, 19.83], [10.469, 1.001, 20.682], [4.368, 6.488, 19.392], [6.054, 0.219, 23.333], [3.616, 2.169, 16.314], [2.532, 6.982, 19.029], [3.527, 1.665, 19.866], [0.872, 1.168, 19.271], [1.118, 5.149, 15.526], [3.755, 5.935, 14.734], [8.627, 6.809, 15.089], [8.805, 4.353, 17.984], [9.652, 7.514, 16.464], [10.323, 10.374, 14.114], [5.059, 4.814, 17.26], [10.04, 3.363, 17.435], [5.312, 1.543, 19.844], [2.614, 3.142, 20.302], [2.119, 8.9, 14.291], [5.854, 3.996, 20.138], [4.034, 4.998, 22.089], [4.279, 2.455, 22.008], [8.809, 3.765, 19.915], [2.649, 8.388, 20.098], [6.382, 3.262, 13.261], [2.708, 5.04, 16.044], [5.276, 2.026, 16.383], [3.402, 3.441, 15.012], [7.39, 7.917, 15.153], [5.169, 9.214, 17.733], [7.668, 5.593, 13.927], [0.716, 1.847, 15.233], [2.812, 6.499, 17.23], [0.923, 7.978, 18.322], [8.837, 0.048, 22.799], [4.149, 7.728, 22.045], [7.394, 2.512, 21.843], [2.693, 3.673, 17.288]]}, "structure_after_r2SCAN": {"cell_angstrom": [10.5, 10.5, 33.0], "elements": "Si Si O O O Si O Si Si O O Si O O Si O O O O O O Si O O Si Si Si Si O O O Si O O O O Si O Si O O O O O Si O O O Si O O Si O Si O O Si O O O Si O Si O O O O O Si O Si O Hf O Hf O O O O O O O O O Hf Hf Hf Hf O O O O O O O Hf Hf Hf O O O O O Hf Hf O O O O Hf O Hf O O O Hf O Hf Hf O Hf O O Hf O O O O Hf Hf Hf O Hf O O O O O Hf O Hf O O O O O Mo O Mo O Mo Mo O Mo O Mo O O Mo Mo Mo O O O Mo Mo O O O O O O O O O O O O O Mo O O O O O O O O O O O O", "tags": "110100111011100001001011010000100110001000000011011111000101111100111011111111111121212121222112112221222221222212122122121212212121112121111222111111111111111111111111111111111111111111111111", "positions_angstrom": [[1.364, 4.947, 11.452], [5.713, 7.517, 9.569], [6.332, 1.3, 5.264], [4.558, 4.85, 12.427], [5.314, 8.679, 8.472], [4.929, 1.329, 6.118], [4.348, 2.052, 11.965], [7.576, 3.45, 10.468], [2.546, 8.711, 12.705], [9.841, 3.925, 6.991], [5.978, 3.648, 10.662], [8.844, 0.992, 11.434], [0.989, 3.38, 11.524], [1.359, 10.039, 5.511], [8.41, 9.022, 7.458], [3.289, 8.158, 5.691], [5.456, 6.79, 6.488], [8.315, 4.138, 11.755], [3.045, 9.826, 7.704], [9.927, 9.384, 7.029], [4.479, 6.599, 10.057], [8.284, 3.799, 7.453], [2.354, 1.488, 10.346], [1.145, 8.248, 12.014], [10.483, 0.13, 6.156], [10.3, 7.321, 12.1], [7.74, 1.018, 6.039], [6.879, 6.454, 7.182], [4.402, 2.863, 6.198], [0.426, 1.409, 7.026], [10.342, 1.066, 10.816], [3.821, 6.833, 6.47], [3.861, 0.31, 5.428], [9.776, 7.321, 13.647], [8.309, 9.047, 18.019], [8.003, 7.577, 6.853], [0.567, 2.962, 7.418], [3.082, 6.84, 7.949], [0.918, 2.203, 10.411], [7.867, 2.301, 7.025], [8.279, 9.181, 9.05], [9.19, 0.723, 5.285], [6.716, 6.516, 8.801], [3.444, 5.372, 5.844], [4.472, 10.071, 8.477], [1.948, 3.514, 6.843], [8.897, 3.463, 14.379], [4.433, 0.063, 10.019], [2.856, 9.693, 6.074], [0.047, 5.842, 11.508], [7.869, 1.866, 10.504], [3.416, 5.783, 9.142], [6.534, 8.163, 10.792], [7.816, 4.11, 13.32], [8.104, 3.951, 9.045], [0.556, 2.949, 9.036], [3.469, 4.04, 6.793], [3.634, 7.507, 12.559], [7.447, 10.14, 6.82], [8.467, 5.327, 16.348], [5.257, 3.418, 12.109], [3.063, 10.155, 12.158], [3.595, 5.957, 13.103], [2.132, 5.362, 12.8], [3.98, 4.497, 8.298], [5.157, 0.792, 7.652], [2.223, 5.305, 10.109], [8.17, 10.054, 11.52], [3.584, 0.837, 11.158], [7.414, 4.981, 6.757], [8.026, 8.773, 10.591], [9.166, 7.782, 11.076], [7.404, 6.597, 23.563], [3.139, 10.357, 23.082], [7.47, 1.545, 23.494], [1.027, 9.891, 16.692], [9.206, 8.037, 23.928], [8.54, 1.053, 15.803], [9.151, 5.538, 23.694], [3.104, 0.865, 15.388], [5.644, 5.544, 23.783], [7.329, 8.031, 22.094], [2.185, 9.734, 27.638], [5.635, 8.079, 23.983], [2.183, 3.05, 26.113], [2.244, 4.026, 22.279], [5.683, 8.299, 26.118], [7.072, 2.496, 19.65], [3.933, 6.896, 25.632], [3.216, 1.643, 18.073], [9.185, 9.73, 27.643], [7.433, 9.418, 25.826], [2.183, 1.674, 27.585], [2.197, 8.013, 23.899], [2.674, 0.604, 20.691], [3.935, 0.385, 27.21], [2.173, 9.084, 21.976], [9.101, 4.085, 22.168], [2.184, 6.924, 27.588], [0.434, 9.418, 25.822], [0.436, 6.897, 25.631], [0.438, 4.975, 22.075], [0.433, 4.168, 25.82], [5.684, 3.051, 26.113], [7.435, 0.384, 27.211], [2.181, 4.483, 27.639], [7.432, 6.898, 25.632], [2.212, 5.468, 23.809], [3.932, 1.647, 25.629], [7.434, 5.634, 27.211], [0.436, 1.646, 25.627], [9.184, 3.05, 26.112], [8.916, 2.922, 23.818], [5.685, 4.479, 27.642], [6.84, 1.012, 18.14], [3.933, 5.634, 27.214], [7.435, 1.646, 25.628], [5.644, 9.13, 22.225], [0.434, 5.634, 27.21], [9.184, 6.921, 27.586], [9.222, 8.871, 22.087], [3.934, 4.168, 25.825], [0.527, 7.81, 22.048], [9.184, 8.3, 26.117], [8.561, 1.01, 20.034], [3.937, 9.42, 25.821], [9.184, 1.67, 27.581], [7.031, 3.777, 17.986], [2.185, 8.3, 26.116], [3.969, 1.54, 23.57], [0.435, 0.385, 27.209], [8.85, 1.5, 12.944], [3.879, 6.661, 23.547], [9.918, 5.832, 18.513], [5.683, 9.728, 27.647], [7.383, 5.224, 21.996], [9.184, 4.481, 27.64], [2.358, 2.799, 23.869], [5.627, 4.152, 22.263], [0.337, 10.121, 21.301], [0.471, 6.501, 23.577], [5.685, 1.668, 27.58], [7.434, 4.168, 25.823], [5.681, 6.919, 27.588], [9.148, 7.98, 20.166], [0.097, 2.512, 21.601], [9.553, 1.737, 14.672], [5.702, 2.845, 23.95], [9.6, 7.64, 18.482], [7.304, 6.421, 18.589], [6.695, 9.789, 18.499], [1.446, 10.42, 15.173], [6.209, 9.545, 20.228], [5.828, 5.5, 18.663], [1.944, 6.081, 19.966], [10.285, 1.176, 20.472], [4.566, 6.715, 19.343], [5.747, 0.389, 23.114], [3.566, 2.404, 16.319], [2.779, 7.214, 19.07], [3.404, 1.94, 19.888], [0.643, 1.4, 19.046], [1.108, 5.405, 15.568], [3.757, 6.097, 14.71], [8.592, 6.859, 15.043], [8.812, 4.394, 17.883], [9.573, 7.473, 16.451], [10.439, 10.434, 14.16], [5.114, 5.337, 17.12], [9.765, 3.144, 17.302], [5.184, 1.696, 19.907], [2.442, 3.403, 20.205], [2.24, 8.973, 14.296], [5.715, 4.239, 20.055], [3.885, 5.226, 22.008], [4.043, 2.67, 21.908], [8.739, 3.812, 19.83], [2.694, 8.76, 19.904], [6.409, 3.262, 13.26], [2.703, 5.314, 16.063], [5.232, 2.426, 16.349], [3.222, 3.646, 15.018], [7.334, 7.945, 15.119], [5.461, 9.134, 17.552], [7.672, 5.614, 13.874], [0.76, 1.87, 15.308], [2.767, 6.816, 17.252], [0.737, 8.117, 18.496], [8.537, 0.107, 22.711], [3.985, 8.016, 21.95], [7.209, 2.654, 21.756], [2.778, 3.988, 17.326]]}, "run_times": ["melt and quench of 2 cells with the learned potential PET-MAD, 64 runs (192 atoms): 2,609 to 7,186 s each on 4 vCPUs (AMD EPYC, Intel Xeon).", "r²SCAN relaxation, 127 runs (192 atoms): 134 to 1,825 s each on 16 vCPUs (AMD EPYC, Intel Xeon).", "HSE06 single point, 4 runs (192 atoms): 673 to 874 s each on 16 vCPUs (AMD EPYC)."]}